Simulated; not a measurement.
{"formula": "Sr2MgAg3Al4", "space_group": "P-4m2", "property": "Bader charges", "method": {"name": "r²SCAN, with Bader's analysis of the density", "program": "our DFT code", "known_error": "In our tests on over 100 crystals, our DFT code's and VASP's mean charges of an element differed by 0.01 e in the median, and by about 0.3 e at most, in perchlorates, where our DFT code's match a calculation with all the electrons."}, "notes": ["Sites are numbered by element in the order of the structure's list, and are given only where an element's atoms differ by 0.05 e or more.", "A Bader charge is not an oxidation state: in a salt it's usually smaller, and in an alloy it also counts how the atoms share the space.", "Our own script averages the atoms' charges, and gives any maximum of the density on a bond between two like atoms of a non-metal or metalloid to those atoms.", "Electrons between the atoms, as in an electride, count as an atom's unless the density has a maximum there."], "structure": {"cell": {"a": 4.437, "c": 11.494}, "sites": [["Sr", "2g", 0, 0.5, 0.2574], ["Mg", "1a", 0, 0, 0], ["Ag", "1b", 0.5, 0.5, 0], ["Ag", "2g", 0, 0.5, 0.6272], ["Al", "1c", 0.5, 0.5, 0.5], ["Al", "1d", 0, 0, 0.5], ["Al", "2g", 0, 0.5, 0.8561]], "relaxed_in": "r²SCAN", "starting_structure": "a calculated one from the Alexandria database"}, "values": {"mean_charges_e": {"Sr": 1.36, "Mg": 1.38, "Ag": -1.73, "Al": 0.27}, "charges_of_unlike_sites_e": {"Ag1": -1.39, "Ag2": -1.9, "Al1": 0.88, "Al2": 0.89, "Al3": -0.35}, "mean_basin_volumes_Å3": {"Sr": 19.8, "Mg": 8.2, "Ag": 31.9, "Al": 20.7}}, "ground_state": {"method": "r²SCAN", "program": "our DFT code", "energy_above_hull_meV_per_atom": 67, "magnetic_order": "none"}, "run_times": {"this_property": ["Our DFT code, r²SCAN single point with Bader charges (10 atoms, 384 k-points): 33 s on 4 vCPUs (AMD EPYC)."]}}